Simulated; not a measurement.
{"formula": "HfSiO4", "space_group": "I4_1/amd", "property": "point defect", "of": {"defect": "interstitial Cl"}, "method": {"name": "HSE06 supercell at one k-point, with the atoms relaxed from where r²SCAN left them after a search in PBEsol, and corrected for its size, with r²SCAN's changes of energy in a larger supercell of 252 atoms", "program": "VASP 6.6.1, with our DFT code for the band gap and the permittivities, and pydefect 0.10.1 for the correction", "known_error": "This sort of defect wasn't checked systematically, but donors' levels deeper than 0.1 eV were 0.3 eV from measured ones on average, and anion vacancies' 0.5 eV; those tests had no larger supercell and no relaxation in the hybrid. This method failed a later check on impurities of many sorts, though it would have passed without the cases in Ge. It missed 11 of 52 measured levels, and we allowed at most a fifth. With each missed one put at a band edge, it was off by 17% of the gap on average, and a guess of mid-gap by 24%. That leaves out 54 more, which it hadn't settled or hadn't been run for. Of the 33 in hosts other than Ge it missed 2, and was off by 9%, against that guess's 24%."}, "notes": ["Each charge's spin was chosen at a k-point that splits degenerate levels, and in PBEsol unless another came close there, so a higher one may be the true one. Only its likeliest places were calculated, so a lower one may have been missed. Only the nearest neighbours are listed, so longer bonds may be left out.", "The remaining notes are on the crystal's structure and ground state.", "The gap in r²SCAN is typically 20 to 30% too narrow, by our tests."], "caution": "Some of these results are doubtful; see the notes after them.", "structure": {"origin_choice": 2, "cell": {"a": 6.582, "c": 5.971}, "sites": [["Hf", "4a", 0, 0.75, 0.125], ["Si", "4b", 0, 0.25, 0.375], ["O", "16h", 0, 0.0654, 0.1949]], "relaxed_in": "r²SCAN", "starting_structure": "a measured one from the Crystallography Open Database"}, "values": {"host_band_gap_eV": 7.23, "stable_charges": null, "transition_levels": [{"charges": "+4/+1", "above_valence_band_eV": null, "below_conduction_band_eV": null}, {"charges": "+1/-1", "above_valence_band_eV": 2.65, "below_conduction_band_eV": 4.58}]}, "ground_state": {"method": "r²SCAN", "program": "our DFT code", "energy_above_hull_meV_per_atom": 0, "magnetic_order": "none"}, "notes_on_the_results": {"notes": ["Charges from +5 to −1 were calculated, in a supercell of 96 atoms whose images lie 11.1 Å apart. There, at one mean-value k-point, away from Γ, VASP relaxed 34 defect structures with PBEsol, and then, with r²SCAN, the best at each charge that the defect held. A relaxation stops, often at its first step in the second functional, once it is predicted to gain under 4 meV more in the first or 8 meV in the second, and that gain is counted. One that runs out of steps may have up to 50 meV left. The size correction (after Kumagai and Oba) uses a static permittivity of 11.6.", "VASP then relaxed the perfect cell and seven of the defect's structures in HSE06, on the same lattice. The perfect cell's atoms moved by up to 0.01 Å, which gained 0.01 eV, and the defect's structures were given the same moves beforehand. The valence-band top is the perfect cell's highest level, moved by r²SCAN's step from its k-point to the true top. The gap of 7.23 eV is HSE06's by our DFT code on r²SCAN's structure, less the 0.01 eV by which relaxing narrowed it at the cell's k-point. These values leave out spin–orbit coupling, which hardly changes the ground state's gap.", "The study in r²SCAN has these doubts. The closed shell at a charge of +3 came out unstable beside a stable open one, from whose structure it wasn't started. So a lower form or spin of it may have been missed, and its energy and levels aren't settled. The hybrid started only from its structures, so a level beside a charge of +3 isn't settled here either.", "With r²SCAN, VASP also relaxed the states that are stable or nearly so in a larger supercell, of 252 atoms whose images lie 14.5 Å apart, and corrected them likewise. That changed their energies by +0.12 eV at +5, +0.08 eV at +4, +0.07 eV at +3, −0.01 eV at +2, −0.06 eV at +1, −0.08 eV at 0 and −0.07 eV at −1. HSE06 wasn't run in that cell, and its energies at those charges are given the same changes.", "As the Fermi level rises through the gap, the defect's charge seems to go from +4 to +1, then −1. (+4/+1) isn't settled, and came out 1.23 eV above the valence-band top and 6.01 eV below the conduction-band bottom. It takes more than one electron at once (negative U), and there the charge +3 lies 1.00 eV higher and +2 lies 0.74 eV higher. (+1/−1) lies 2.65 eV above the valence-band top and 4.58 eV below the conduction-band bottom. It takes more than one electron at once (negative U), and there the charge 0 lies 0.13 eV higher.", "Counting from the valence-band top, the study from r²SCAN's energies, in HSE06's gap of 7.24 eV on r²SCAN's structure, has (+4/+1) at 1.17 eV; (+1/−1) at 2.62 eV. Not all of that study's levels are settled.", "At a charge of −1, it has 3 Si at 2.23 to 2.94 Å, 5 O at 2.33 to 2.57 Å and 3 Hf at 2.48 to 3.15 Å. At a charge of +1, it has 2 O at 1.80 to 1.92 Å. At a charge of +4, with one unpaired electron and 89% of the atoms' spin on one Cl and three O, it has 2 O at 1.48 Å, and one Si atom has moved 1.9 Å away from it.", "The defect's own relaxation in HSE06 gained 0.13 eV at +5, 0.07 eV at +4, 0.06 eV at +3, 0.07 eV at +2, 0.03 eV at +1, 0.02 eV at 0 and 0.01 eV at −1.", "The following capture's numbers are only for information, and aren't settled, since one of its two states isn't counted as stable. At a charge of 0 the defect can capture an electron from the conduction-band bottom, which frees 4.72 eV. The atoms then move, by 4.2 amu^½ Å in mass-weighted distance, and give 1.84 eV to phonons, so the emission peaks at 2.87 eV. Of that relaxation, 0.37 eV is the correction for the cell's size, mostly for the ions' polarisation beyond it. The motion and its forces are only those within the cell. By the forces that set off that motion, the phonons' mean energy is 64 meV, and so the Huang–Rhys factor is 29. That makes the band 0.81 eV wide at half its height in the cold, and 0.88 eV at 300 K. The two states' parabolas cross 1.1 eV up, which is the classical barrier to capture without light. Any error in HSE06's gap passes into these energies. This capture is at the level (0/−1), 2.52 eV above the valence-band top and 4.72 eV below the conduction-band bottom. That isn't among the levels above, since the state at a charge of 0 misses being stable by 0.13 eV where it comes nearest. In that state, with one unpaired electron and 81% of the atoms' spin on one O and one Cl, it has 5 O at 2.09 to 2.54 Å, 1 Si at 2.20 Å and 1 Hf at 2.47 Å, and one O atom has moved 0.8 Å away from it.", "HSE06 often makes so wide a gap too narrow, by a few tenths of an eV or, in the widest, by over 2 eV, so levels may lie further from one edge or both than is given, and one just inside the true gap may be missed.", "This defect has no settled list of stable charges in r²SCAN, HSE06 or DD-RSH-CAM, so the functionals aren't compared on those, or on whether it has donor or acceptor levels. The one level that can be compared is (+1/−1): r²SCAN and HSE06 put it 36% and 37% of the way up their gaps, and differ by 1% of the gap. Levels that aren't settled in r²SCAN, HSE06 or DD-RSH-CAM are left out of this comparison, and the functionals may differ more on those. These results aren't independent: each hybrid starts from r²SCAN's structures and spins and tries no other charge, and r²SCAN takes HSE06's band edges.", "Across a series of dopants between the atoms in this crystal, r²SCAN, HSE06 and DD-RSH-CAM agree on the trend of the levels that all three give as values. Among 6 dopants, 15 pairs of those levels have the same charges and lie at least 5% of the gap apart in some functional, and all three put 15 of these pairs in the same order. That leaves out any level that one of them doesn't settle, on which they may agree less. On whether a dopant can turn positive, negative, both or neither anywhere in the gap, they agree for 5 of the 5 whose stable charges all three give."]}, "run_times": {"this_property": ["Our DFT code, r²SCAN single point (12 atoms, 4×4×4 k-mesh): 4 s on 4 vCPUs (AMD EPYC 9R45).", "Our DFT code, HSE06 single point with band energies (12 atoms, 45 k-points, bands at 6 k-points): 41 s on 16 vCPUs (AMD EPYC).", "Our DFT code, r²SCAN single point with band energies (12 atoms, 192 k-points, bands at 4 k-points): 10 s on 4 vCPUs (AMD EPYC).", "Our DFT code, r²SCAN DFPT Γ-point phonons, permittivity and Born charges with their ground state (12 atoms, 4×4×4 k-mesh, further k-points of its own for the field's response): 31 s on 4 vCPUs (AMD EPYC 9R45).", "pydefect, finite-size charge corrections, 55 runs: 2 to 5 s each on 4 vCPUs, summing to 2.2 min.", "Its runs, timed or not, include those on the perfect crystal, and the semilocal search for the defect's structures."]}}